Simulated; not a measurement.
{"formula": "ZnCrRhO4", "space_group": "Imma", "property": "electronic permittivity and Born charges", "method": {"name": "HSE06 perturbation theory, with the ions held, on the structure from r²SCAN+U (U = 1 eV on Cr), in its magnetic order and averaged over that order's domains", "program": "dft", "known_error": "In our tests of HSE06 on 15 magnetic insulators, beside four in which it gave no value or didn't finish, the electronic permittivity was typically 6% from the measured one, and no crystal's mean error was much over 10%, except in two compounds of Eu, whose values were 20 and 51% too high."}, "notes": ["The indices and the reflectance, at normal incidence, hold well below the gap and above the vibrations, and the polarisability is by Clausius and Mossotti's relation. A single permittivity is a mean over directions, and the single index and the reflectance follow from the mean electronic permittivity. The principal indices are listed lowest first, and the birefringence is their spread.", "Tensors have x along a and y in the plane of a and b, and a Born tensor is that of the atom at its site's listed position, with a row for each direction of the field. An element's sites are numbered in the structure's order.", "The structure's stability wasn't tested in HSE06.", "The remaining notes are on the crystal's structure and ground state.", "In our tests on oxides, the gap in r²SCAN with a U missed measured ones by 0.5 eV on average, and was about as often too wide as too narrow.", "r²SCAN+U can choose the wrong magnetic order, or give one to a crystal that really has none."], "caution": "Some of these results are doubtful; see the notes after them.", "values": {"electronic_permittivity": 4.99, "refractive_index": 2.23, "principal_refractive_indices": [2.181, 2.225, 2.291], "birefringence": 0.111, "reflectance_below_the_gap": 0.145, "electronic_polarisability_Å3_per_formula_unit": 10.2, "electronic_permittivity_tensor": [[4.75, 0, 0], [0, 5.25, 0], [0, 0, 4.95]], "born_charges_e": [{"site": "Zn", "mean": 2.37, "tensor": [[2.47, 0, 0], [0, 2.28, 0], [0, 0, 2.38]]}, {"site": "Cr", "mean": 3.19, "tensor": [[3.62, 0, 1.07], [0, 2.6, 0], [1.17, 0, 3.35]]}, {"site": "Rh", "mean": 2.46, "tensor": [[1.88, 0, 0], [0, 3.26, 0.75], [0, 0.69, 2.25]]}, {"site": "O1", "mean": -2.01, "tensor": [[-1.93, 0, 0], [0, -1.92, -0.1], [0, 0, -2.17]]}, {"site": "O2", "mean": -2.01, "tensor": [[-2.06, 0, -0.02], [0, -2.15, 0], [-0.1, 0, -1.82]]}]}, "structure": {"cell": {"a": 5.887, "b": 6.036, "c": 8.395}, "sites": [["Zn", "4e", 0, 0.25, 0.6299], ["Cr", "4c", 0.25, 0.25, 0.25], ["Rh", "4a", 0, 0, 0], ["O", "8h", 0, 0.0254, 0.2444], ["O", "8i", 0.2333, 0.25, 0.013]], "relaxed_in": "r²SCAN+U (U = 1 eV on Cr)", "starting_structure": "a calculated one from the Alexandria database"}, "ground_state": {"method": "r²SCAN+U", "program": "dft", "energy_above_hull_meV_per_atom": 0, "magnetic_order": "antiferromagnetic"}, "notes_on_the_results": {"notes": ["Where the gap without exact exchange is narrow or closed, as it is here, HSE06's electronic permittivity can be far off."]}, "run_times": {"this_property": ["HSE06 single point (28 atoms, 30 k-points, spin-polarised): 1.7 min on 16 vCPUs (Intel Xeon).", "HSE06 DFPT permittivity and Born charges with their ground state (28 atoms, 30 k-points, further k-points of its own for the field's response, spin-polarised): 20 min on 32 vCPUs (Intel Xeon).", "Together these used 11 vCPU-hours."]}}